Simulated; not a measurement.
{"formula": "MgNi2Cl6", "space_group": "C2/m", "property": "relaxed structure and formation energy", "method": {"name": "r²SCAN+U+rVV10 (U = 2.4 eV on Ni)", "program": "dft", "known_error": "On oxides and halides with a U in our tests, it missed measured formation enthalpies by 0.03 eV per atom and volumes by 2% on average. Its competing phases and elements may have used any of our builds. Put on one zero, their energies agreed within 0.13 meV per atom in nine of ten, but about one magnetic run in fifty ended in another state."}, "notes": ["A learned potential took the relaxation's first steps, and DFT finished it. No distortion of lower symmetry was looked for, except any that an order of spins or orbitals brings, so the crystal may be unstable against one.", "The hull is built from a list of measured and predicted phases of these elements, in the same method. Most of those were relaxed by a learned potential and then loosely by DFT, which in a few left the potential's cell as it was.", "The energies of the metals with a U, and of O₂, F₂ and Cl₂, each have a shift that is fitted to measured formation enthalpies.", "A label such as Cl1 counts that element's sites, in the structure's order.", "The formation energy is relative to hcp Mg, Ni's fitted energy and Cl₂'s fitted energy.", "Our list of phases has no other structure of this formula, so none was compared.", "Its gap is called direct or indirect in the zone of the magnetic cell, which is twice as large as the crystal's primitive cell and folds its bands.", "In our tests on five chlorides and bromides, the gap in r²SCAN with a U was up to 1.5 eV too narrow.", "r²SCAN+U+rVV10 can choose the wrong magnetic order, or give one to a crystal that really has none."], "structure": {"cell": {"a": 13.072, "b": 3.516, "c": 8.408, "beta": 105.88}, "sites": [["Mg", "2a", 0, 0, 0], ["Ni", "4i", 0.3325, 0, 0.6643], ["Cl", "4i", 0.0366, 0, 0.3065], ["Cl", "4i", 0.2983, 0, 0.3688], ["Cl", "4i", 0.3624, 0, 0.9609]], "relaxed_in": "r²SCAN+U+rVV10 (U = 2.4 eV on Ni)", "before_relaxation": {"source": "a calculated one from the Alexandria database", "space_group": "C2/m", "cell": {"a": 13.672, "b": 3.54, "c": 9.311, "beta": 112.74}, "sites": [["Mg", "2a", 0, 0, 0], ["Ni", "4i", 0.3325, 0, 0.664], ["Cl", "4i", 0.0385, 0, 0.2869], ["Cl", "4i", 0.2959, 0, 0.3913], ["Cl", "4i", 0.3614, 0, 0.9377]]}}, "values": {"formation_energy_eV_per_atom": -1.405, "energy_above_hull_meV_per_atom": 6, "band_gap_eV": 3.36, "gap_is_direct": false, "least_direct_gap_eV": 3.38, "density_g_per_cm3": 3.17, "volume_Å3_per_atom": 20.65, "magnetic_order": "antiferromagnetic", "kind_of_order_is_decided_in_this_method": true, "net_moment_μB_per_formula_unit": 0.0, "dimensions_of_bonding": 2, "is_polar": false, "nearest_neighbours_Å": {"Ni–Cl": 2.4, "Mg–Cl": 2.47}, "neighbours": {"Mg": "6 Cl (4 at 2.47 and 2 at 2.49 Å) [MgCl₆ octahedron, angles 86 to 94°]", "Ni": "6 Cl (1 at 2.40, 2 at 2.41 and 3 at 2.42 Å) [NiCl₆ octahedron, angles 87 to 93°]", "Cl1": "2 Ni at 2.42 Å and 1 Mg at 2.49 Å", "Cl2": "3 Ni (1 at 2.40 and 2 at 2.41 Å)", "Cl3": "1 Ni at 2.42 Å and 2 Mg at 2.47 Å"}, "shortest_distances_of_other_pairs_Å": {"Ni–Ni": 3.48, "Mg–Mg": 3.52, "Mg–Ni": 3.53}, "lowest_mixture_of_other_formulas": [{"formula": "NiCl2", "space_group": "R-3m", "share_of_atoms": 0.667, "formation_energy_eV_per_atom": -1.039, "structure_is_from": "the Materials Project"}, {"formula": "MgCl2", "space_group": "R-3m", "share_of_atoms": 0.333, "formation_energy_eV_per_atom": -2.155, "structure_is_from": "the Materials Project"}], "energy_above_that_mixture_meV_per_atom": 6}, "notes_on_the_results": {"notes": ["Through its 6 Cl, Mg shares edges with 2 Mg and 4 Ni. Through its 6 Cl, Ni shares edges with 2 Mg and 4 Ni.", "The strongest bonds, judged by their lengths, form layers, and the shortest contact between those is Cl–Cl at 3.63 Å.", "Occupations of the d shells' natural orbitals, out of 1 for each spin, with U = 2.4 eV on Ni: Ni, majority 1.00 × 5 and minority 1.00 × 3, 0.18, 0.17."]}, "run_times": {"relaxation_and_ground_state": ["The learned potential PET-OMat, first guess at the structure, which DFT may not use (9 atoms): 14 s on 4 vCPUs (Intel Xeon).", "r²SCAN+U+rVV10 single point, 6 runs (9 atoms): from 7 s (64 k-points, spin-polarised, light settings) to 24 s (60 k-points, spin-polarised) on 4 vCPUs (Intel Xeon), summing to 84 s.", "r²SCAN+U+rVV10 single point, 17 runs (spin-polarised, light settings): from 6 s (18 atoms, 30 k-points) to 17 s (18 atoms, 72 k-points) on 16 vCPUs (Intel Xeon), summing to 2.9 min.", "r²SCAN+U+rVV10 relaxation, 4 runs (spin-polarised): from 11 s (9 atoms, 60 k-points, 2 steps) to 22 s (18 atoms, 120 k-points, 2 steps) on 16 vCPUs (Intel Xeon), summing to 60 s.", "r²SCAN+U+rVV10 single point with band energies, 3 runs (18 atoms, 120 k-points, spin-polarised): from 26 s (bands at 15 k-points) to 41 s (bands at 69 k-points) on 16 vCPUs (Intel Xeon), summing to 1.7 min.", "Together these used 96 vCPU-minutes."]}}